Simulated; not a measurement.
{"formula": "BiICl2", "space_group": "C2/m", "property": "relaxed structure and formation energy", "method": {"name": "r²SCAN+rVV10", "program": "dft", "known_error": "On layered crystals in our tests, it missed measured formation enthalpies by 0.08 eV per atom and volumes by 1.9% on average. Its competing phases and elements may have used any of our builds. Put on one zero, their energies agreed within 0.13 meV per atom in nine of ten, but about one magnetic run in fifty ended in another state."}, "notes": ["The values with spin–orbit coupling rest on a further run, with no atom moved. All the others leave it out. In our tests on four compounds of Pb, formation energies lay 0.12 eV per atom below measured enthalpies on average without the coupling, and 0.03 below with it.", "The hull is built from a list of measured and predicted phases of these elements, in the same method. Most of those were relaxed by a learned potential and then loosely by DFT, which in a few left the potential's cell as it was.", "Without spin–orbit coupling, which lowers free atoms of Tl, Pb, Bi and Po, the cohesive energy is too high.", "The formation energy is relative to rhombohedral Bi, solid I₂ and Cl₂ molecules.", "Our list of phases has no other structure of this formula, so none was compared.", "Without spin–orbit coupling, the gap in r²SCAN+rVV10 of a compound of Pb, Bi or Po can be far wider than the real one, as it is in PbTe and Bi₂Te₃.", "With spin–orbit coupling a gap in r²SCAN+rVV10 is usually too narrow, so it needn't be nearer the real one than the gap without."], "structure": {"cell": {"a": 6.782, "b": 13.076, "c": 6.478, "beta": 101.18}, "sites": [["Bi", "4g", 0, 0.1644, 0], ["I", "4i", 0.229, 0, 0.2879], ["Cl", "8j", 0.2154, 0.3156, 0.2414]], "relaxed_in": "r²SCAN+rVV10", "before_relaxation": {"source": "a calculated one, made by putting other elements into a structure from the Materials Project or the Crystallography Open Database and relaxing it with the learned potential PET-OMat", "space_group": "C2/m", "cell": {"a": 7.107, "b": 13.229, "c": 7.353, "beta": 106.35}, "sites": [["Bi", "4g", 0, 0.1675, 0], ["I", "4i", 0.2243, 0, 0.2684], ["Cl", "8j", 0.2452, 0.3123, 0.2183]]}}, "values": {"formation_energy_eV_per_atom": -0.967, "energy_above_hull_meV_per_atom": 24, "cohesive_energy_eV_per_atom": 2.62, "band_gap_eV": 2.93, "gap_is_direct": false, "least_direct_gap_eV": 2.98, "density_g_per_cm3": 4.79, "volume_Å3_per_atom": 35.22, "magnetic_order": "none", "formation_energy_with_spin_orbit_eV_per_atom": -0.871, "band_gap_with_spin_orbit_eV": 1.89, "least_direct_gap_with_spin_orbit_eV": 1.96, "dimensions_of_bonding": 2, "is_polar": false, "nearest_neighbours_Å": {"Bi–Cl": 2.72, "Bi–I": 3.06}, "neighbours": {"Bi": "4 Cl (2 at 2.72 and 2 at 2.76 Å) and 2 I at 3.06 Å [BiCl₄I₂ octahedron, angles 84 to 95°]", "I": "2 Bi at 3.06 Å (89° apart)", "Cl": "2 Bi at 2.72 and 2.76 Å (96° apart)"}, "lowest_mixture_of_other_formulas": [{"formula": "BiCl3", "space_group": "Cmc2_1", "share_of_atoms": 0.667, "formation_energy_eV_per_atom": -1.23, "structure_is_from": "our own calculations"}, {"formula": "BiI3", "space_group": "R-3", "share_of_atoms": 0.333, "formation_energy_eV_per_atom": -0.513, "structure_is_from": "the Materials Project"}], "energy_above_that_mixture_meV_per_atom": 24}, "notes_on_the_results": {"notes": ["DFT reaches this structure both by itself and after a learned potential has taken the relaxation's first steps. No distortion of lower symmetry was looked for, except any that an order of spins or orbitals brings, so the crystal may be unstable against one.", "Through its 2 I and 4 Cl, Bi shares edges with 3 Bi.", "The strongest bonds, judged by their lengths, form layers, and the shortest contact between those is Cl–Cl at 3.71 Å.", "No moments survive from a start with parallel spins.", "The band gap is indirect, from the zone-boundary point k = (0, 1, 0) to the zone-boundary point k = (0, 0, 0.5). The least direct gap lies at the zone-boundary point k = (0, 0, 0.5). Here k is in the reciprocal axes of the conventional cell."]}, "run_times": {"relaxation_and_ground_state": ["r²SCAN+rVV10 single point, 3 runs (8 atoms): from 4 s (3×3×3 k-mesh) to 15 s (30 k-points, spin-polarised) on 4 vCPUs, summing to 29 s.", "r²SCAN+rVV10 relaxation, 3 runs (8 atoms): from 6 s (3×3×3 k-mesh, 2 steps) to 17 s (36 k-points, 8 steps) on 4 vCPUs, summing to 32 s.", "r²SCAN+rVV10 relaxation (8 atoms, 135 k-points, 2 steps): 7 s on 16 vCPUs (AMD EPYC 9R45).", "r²SCAN+rVV10 single point with band energies, 2 runs (8 atoms, 36 k-points): 5 s (bands at 10 k-points) and 16 s (bands at 66 k-points) on 4 vCPUs.", "r²SCAN+rVV10+SOC single point with band energies (8 atoms, 3×3×3 k-mesh, bands at 11 k-points): 11 s on 4 vCPUs (Intel Xeon 6975P-C).", "r²SCAN+rVV10+SOC single point with band energies (8 atoms, 3×3×3 k-mesh, with a search for the band edges over many further k-points): 9 s on 16 vCPUs (Intel Xeon).", "Together these used 10 vCPU-minutes."]}}